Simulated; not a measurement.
{"formula": "PbZr(BO3)2", "space_group": "R-3c", "property": "refractive index and optical absorption", "method": {"name": "r²SCAN with spin–orbit coupling, by independent particles, with the shift that would give HSE06's gap without the coupling, and without excitons, local fields or phonons", "program": "dft", "known_error": "In our tests it missed 15 measured gaps of compounds of Tl, Pb or Bi by 0.4 eV on average, mostly too low, and eight refractive indices were 4% too high."}, "notes": ["Each transition is smeared by 0.1 eV, which limits how well an onset is placed.", "The remaining notes are on the crystal's structure and ground state.", "The gap in r²SCAN is typically 20 to 30% too narrow, by our tests.", "With spin–orbit coupling a gap in r²SCAN is usually too narrow, so it needn't be nearer the real one than the gap without."], "structure": {"cell": {"a": 5.066, "c": 33.637}, "sites": [["Pb", "6a", 0, 0, 0.25], ["Zr", "6b", 0, 0, 0], ["B", "12c", 0, 0, 0.1303], ["O", "36f", 0.0375, 0.4296, 0.2965]], "relaxed_in": "r²SCAN", "starting_structure": "a calculated one from the Open Quantum Materials Database"}, "values": {"refractive_index_at_long_wavelengths": 1.96, "electronic_permittivity": 3.84, "refractive_index_at_589_nm": 2.0, "refractive_index_at_589_nm_by_polarisation": {"across c": 2.03, "along c": 1.96}, "birefringence_at_long_wavelengths": 0.066, "birefringence_at_589_nm": 0.069, "abbe_number": 30, "onset_of_direct_absorption_at_1_per_μm_eV": 5.04, "onset_above_band_gap_eV": 0.18, "onset_of_direct_absorption_at_10_per_μm_eV": 5.07, "direct_absorption_at_589_nm_per_μm": 0, "efficiency_of_an_ideal_solar_cell_0.5_μm_thick_by_direct_absorption_percent": 0.0}, "ground_state": {"method": "r²SCAN", "program": "dft", "energy_above_hull_meV_per_atom": 10, "magnetic_order": "none"}, "notes_on_the_results": {"notes": ["Every transition is moved up by 0.94 eV, which without the coupling would make the least direct gap 5.60 eV, as in HSE06. The coupling narrows r²SCAN's least direct gap by 0.56 eV, to 4.11 eV, which the shift makes 5.04 eV. It narrows r²SCAN's band gap by 0.62 eV, and the same change turns the 5.48 eV in HSE06 into 4.86 eV.", "Up to 12 eV, the mean ε₂, smoothed by 0.1 eV, has peaks of 2.7 at 5.3 eV, 6.0 at 7.2 eV and 3.3 at 10.9 eV.", "Without the coupling, by the same functional and shift, absorption would reach 1 per μm at 5.60 eV, which is 0.12 eV above its band gap of 5.48 eV; the index at 589 nm would be 1.98; the Abbe number would be 34.2; a film's efficiency would be 0.0%."]}, "run_times": {"this_property": ["r²SCAN single point, 2 runs (20 atoms): 8 s (49 k-points) and 19 s (200 k-points) on 4 vCPUs (Intel Xeon).", "HSE06 single point with band energies (20 atoms, 25 k-points, bands at 5 k-points): 25 s on 16 vCPUs (Intel Xeon).", "r²SCAN+SOC single point with band energies (20 atoms, 49 k-points, with a search for the band edges over many further k-points): 15 s on 16 vCPUs (Intel Xeon).", "r²SCAN+SOC single point with independent-particle optics (20 atoms, 81 k-points, 5,184-point k-mesh for the optics, 268 bands): 22 min on 16 vCPUs (Intel Xeon).", "r²SCAN single point with independent-particle optics (20 atoms, 81 k-points, 5,184-point k-mesh for the optics, 134 bands): 2.7 min on 16 vCPUs (Intel Xeon).", "r²SCAN single point with independent-particle optics (20 atoms, 100 k-points, 134 bands, k·p interpolation between the k-points): 54 s on 4 vCPUs (Intel Xeon).", "Together these used 6.9 vCPU-hours."]}}